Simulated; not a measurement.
{"formula": "C8H6Br2O4", "space_group": "P2_1/c", "property": "electric field gradients and quadrupole couplings", "method": {"name": "r²SCAN+rVV10", "program": "dft", "known_error": "In our tests on 74 crystals, 83 quadrupole couplings of various elements lay typically 10% from the measured ones, and within 25% four times in five, though small ones can be far off."}, "notes": ["The gradients are for atoms at rest. Vzz is the tensor's principal value of largest size. A coupling is the size of eQVzz/h, for the isotope's tabulated quadrupole moment Q (Stone, IAEA, INDC(NDS)-0833, 2021). A site's number counts its element's sites in the structure's order.", "Our tests had no ²H. Where water or a CH₃, NH₃ or NH₄ group turns, a measured coupling is an average, and can be far smaller."], "caution": "The crystal's structure or ground state is in some doubt; see the notes after the results.", "structure": {"cell": {"a": 9.421, "b": 5.263, "c": 10.56, "beta": 120.85}, "sites": [["C", "4e", 0.0088, 0.2121, 0.0921], ["C", "4e", 0.1492, 0.5649, 0.4998], ["C", "4e", 0.1524, 0.1268, 0.0879], ["C", "4e", 0.2995, 0.6985, 0.9055], ["H", "4e", 0.2111, 0.7466, 0.7915], ["H", "4e", 0.2795, 0.5064, 0.9308], ["H", "4e", 0.4257, 0.7226, 0.9295], ["O", "4e", 0.0112, 0.1022, 0.6629], ["O", "4e", 0.2869, 0.6207, 0.5024], ["Br", "4e", 0.3507, 0.1969, 0.7097]], "relaxed_in": "r²SCAN+rVV10", "starting_structure": "a measured one from the Crystallography Open Database"}, "values": {"sites": {"C1": {"Vzz_1e21_V_per_m2": 3.61, "asymmetry": 0.21}, "C2": {"Vzz_1e21_V_per_m2": -3.14, "asymmetry": 0.21}, "C3": {"Vzz_1e21_V_per_m2": 3.17, "asymmetry": 0.29}, "C4": {"Vzz_1e21_V_per_m2": 5.74, "asymmetry": 0.03}, "H1": {"Vzz_1e21_V_per_m2": 2.75, "asymmetry": 0.1, "isotope": "2H", "quadrupole_coupling_size_MHz": 0.19, "highest_NQR_line_MHz": 0.147}, "H2": {"Vzz_1e21_V_per_m2": 2.77, "asymmetry": 0.1, "isotope": "2H", "quadrupole_coupling_size_MHz": 0.191, "highest_NQR_line_MHz": 0.148}, "H3": {"Vzz_1e21_V_per_m2": 2.74, "asymmetry": 0.1, "isotope": "2H", "quadrupole_coupling_size_MHz": 0.189, "highest_NQR_line_MHz": 0.147}, "O1": {"Vzz_1e21_V_per_m2": -18.4, "asymmetry": 0.23, "isotope": "17O", "quadrupole_coupling_size_MHz": 11.4, "highest_NQR_line_MHz": 3.39}, "O2": {"Vzz_1e21_V_per_m2": 16.7, "asymmetry": 0.29, "isotope": "17O", "quadrupole_coupling_size_MHz": 10.3, "highest_NQR_line_MHz": 3.05}, "Br": {"Vzz_1e21_V_per_m2": 78.3, "asymmetry": 0.16, "Vzz_axis": "towards a neighbouring C", "isotope": "79Br", "quadrupole_coupling_size_MHz": 584, "highest_NQR_line_MHz": 293}}}, "ground_state": {"method": "r²SCAN+rVV10", "program": "dft", "energy_above_hull_meV_per_atom": 362, "magnetic_order": "none"}, "notes_on_the_results": {"notes": ["By Löwdin's projections, Br's p orbital along the axis of Vzz holds 1.17 electrons, and the two across it 1.93 each on average. These counts move charge from anions to cations, so they compare only between sites with like neighbours, and to about 0.03 electron. In our tests such counts followed large changes of a gradient, but not always those of about 10%.", "The remaining notes are on the crystal's structure and ground state.", "Its volume ends 6% smaller than in the measured structure from which it began. The calculation leaves out thermal and zero-point expansion.", "In our tests on crystals of molecules, so narrow a gap in r²SCAN+rVV10 was typically 25 to 40% narrower than HSE06's, which may itself be too narrow."]}, "run_times": {"this_property": ["r²SCAN+rVV10 single point with electric field gradients (40 atoms, 96 k-points): 16 s on 16 vCPUs (AMD EPYC).", "r²SCAN+rVV10 single point (40 atoms, 96 k-points): 26 s on 16 vCPUs (AMD EPYC).", "Together these used 11 vCPU-minutes."]}}